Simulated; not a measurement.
{"formula": "MnF3", "space_group": "P-1", "property": "band gap", "method": {"name": "HSE06, without phonons or spin–orbit coupling", "program": "dft", "known_error": "In our tests on 44 magnetic insulators of 3d metals, HSE06 missed the measured gap, mostly an edge of absorption, by 0.7 eV on average, and was usually too wide."}, "notes": ["HSE06's band edges were sought on its k-mesh, at points where the ground state's bands lie at or near their edges, and where its own levels pointed to a narrower gap. So a place that symmetry doesn't fix is usually taken from those bands, and is only rough.", "Coordinates of k are in the reciprocal axes of the conventional cell.", "The remaining notes are on the crystal's structure and ground state.", "r²SCAN+U can choose the wrong magnetic order, or give one to a crystal that really has none.", "With a U, an order of the d orbitals can distort a crystal far more than it really does."], "caution": "The crystal's structure or ground state is in some doubt; see the notes after the results.", "structure": {"cell": {"a": 5.145, "b": 5.341, "c": 7.57, "alpha": 89.69, "beta": 87.96, "gamma": 89.31}, "sites": [["Mn", "1a", 0, 0, 0], ["Mn", "1b", 0, 0, 0.5], ["Mn", "1e", 0.5, 0.5, 0], ["Mn", "1h", 0.5, 0.5, 0.5], ["F", "2i", 0.0953, 0.0168, 0.2665], ["F", "2i", 0.1845, 0.2884, 0.9551], ["F", "2i", 0.2059, 0.3135, 0.5476], ["F", "2i", 0.3017, 0.807, 0.9495], ["F", "2i", 0.309, 0.7956, 0.5465], ["F", "2i", 0.4047, 0.5213, 0.2332]], "relaxed_in": "r²SCAN+U (U = 1.7 eV on Mn)", "starting_structure": "a calculated one from the Materials Project"}, "values": {"band_gap_eV": 2.28, "gap_type": "direct", "valence_top_at": "near k = (0.5, 0.5, 0.36)", "conduction_bottom_at": "near k = (0.5, 0.5, 0.36)", "least_direct_gap_eV": 2.28, "sizes_of_the_largest_moments_within_atomic_spheres_μB": {"Mn": 3.31}}, "measured": ["Measured on MnF3 (monoclinic, C2/c): ordered moment 4 μB (for Mn, neutron diffraction)."], "ground_state": {"method": "r²SCAN+U", "program": "dft", "energy_above_hull_meV_per_atom": 0, "band_gap_eV": 0.61, "magnetic_order": "ferromagnetic"}, "notes_on_the_results": {"notes": ["Both edges belong to the majority spin.", "The remaining notes are on the crystal's structure and ground state.", "The crystal's relaxation moved far from the starting structure.", "The crystal's relaxation began in space group P2_1/m with 16 atoms in the primitive cell, and didn't keep that symmetry.", "The gap depends on the magnetic order: on the k-points of the final runs in r²SCAN+U, an order with opposed spins at +13.8 meV per Mn has a gap about 1.0 eV wider than the given order's."]}, "run_times": {"this_property": ["HSE06 single point with band energies (16 atoms, 32 k-points, bands at 3 k-points, spin-polarised): 39 s on 16 vCPUs (AMD EPYC)."]}}